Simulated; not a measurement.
{"formula": "SrAgZn2F8", "space_group": "I-4", "property": "relaxed structure and formation energy", "method": {"name": "r²SCAN", "program": "dft", "known_error": "On oxides and halides in our tests, it missed measured formation enthalpies by 0.07 eV per atom and volumes by 1% on average. Its competing phases and elements may have used any of our builds. Put on one zero, their energies agreed within 0.13 meV per atom in nine of ten, but about one magnetic run in fifty ended in another state."}, "notes": ["A learned potential took the relaxation's first steps, and DFT finished it. No distortion of lower symmetry was looked for, except any that an order of spins or orbitals brings, so the crystal may be unstable against one.", "The hull is built from a list of measured and predicted phases of these elements, in the same method. Most of those were relaxed by a learned potential and then loosely by DFT, which in a few left the potential's cell as it was.", "In our tests the cohesive energies of 22 transition metals missed by 0.4 eV per atom on average, and a compound carries its elements' errors in proportion.", "A label such as Zn1 counts that element's sites, in the structure's order.", "Our list of phases has no other structure of this formula, so none was compared.", "r²SCAN can choose the wrong magnetic order, or give one to a crystal that really has none."], "caution": "Some of these results are doubtful; see the notes after them.", "values": {"formation_energy_eV_per_atom": -2.603, "energy_above_hull_meV_per_atom": 92, "cohesive_energy_eV_per_atom": 3.82, "band_gap_eV": 0.55, "gap_is_direct": false, "least_direct_gap_eV": 0.56, "density_g_per_cm3": 4.95, "volume_Å3_per_atom": 13.36, "magnetic_order": "ferromagnetic", "kind_of_order_is_decided_in_this_method": false, "net_moment_μB_per_formula_unit": 1.0, "dimensions_of_bonding": 3, "is_polar": false, "nearest_neighbours_Å": {"Zn–F": 1.91, "Ag–F": 2.24, "Sr–F": 2.4}, "neighbours": {"Ag": "8 F (4 at 2.24 and 4 at 2.51 Å) [distorted AgF₈ triangular dodecahedron]", "Sr": "8 F (4 at 2.40 and 4 at 2.55 Å) [SrF₈ triangular dodecahedron]", "Zn1": "4 F at 1.94 Å [ZnF₄ tetrahedron, angles 102 to 127°]", "Zn2": "4 F at 1.91 Å [ZnF₄ tetrahedron, angles 107 to 115°]", "F1": "1 Zn at 1.91 Å, 1 Sr at 2.40 Å and 1 Ag at 2.51 Å", "F2": "1 Zn at 1.94 Å, 1 Ag at 2.24 Å (Zn–F–Ag 128°) and 1 Sr at 2.55 Å"}, "shortest_distances_of_other_pairs_Å": {"Ag–Zn": 3.76, "Sr–Zn": 3.76, "Ag–Sr": 3.89, "Zn–Zn": 3.89}, "lowest_mixture_of_other_formulas": [{"formula": "ZnF2", "space_group": "P4_2/mnm", "share_of_atoms": 0.5, "formation_energy_eV_per_atom": -2.591, "structure_is_from": "the Materials Project"}, {"formula": "SrAgF4", "space_group": "I4/mcm", "share_of_atoms": 0.5, "formation_energy_eV_per_atom": -2.799, "structure_is_by_analogy": true}], "energy_above_that_mixture_meV_per_atom": 92}, "structure": {"cell": {"a": 5.318, "c": 11.334}, "sites": [["Ag", "2a", 0, 0, 0], ["Sr", "2c", 0, 0.5, 0.25], ["Zn", "2b", 0, 0, 0.5], ["Zn", "2d", 0, 0.5, 0.75], ["F", "8g", 0.1917, 0.2663, 0.8404], ["F", "8g", 0.1932, 0.7367, 0.4229]], "relaxed_in": "r²SCAN", "before_relaxation": {"source": "a calculated one from the Alexandria database", "space_group": "I-4", "cell": {"a": 5.419, "c": 11.617}, "sites": [["Ag", "2a", 0, 0, 0], ["Sr", "2c", 0, 0.5, 0.25], ["Zn", "2b", 0, 0, 0.5], ["Zn", "2d", 0, 0.5, 0.75], ["F", "8g", 0.1862, 0.2591, 0.8373], ["F", "8g", 0.1879, 0.7367, 0.4226]]}}, "notes_on_the_results": {"notes": ["The lowest orders that were compared lie within 1 meV per magnetic atom of each other, so in this method the crystal would order only below about 10 K, if at all, unless other pairs of spins couple more strongly.", "Through its 8 F, Ag shares edges with 4 Sr, and corners with 8 Zn. Through its 8 F, Sr shares edges with 4 Ag, and corners with 8 Zn. Through its 4 F, each Zn shares corners with 4 Ag and 4 Sr.", "The formation energy is relative to fcc Ag, fcc Sr (ferromagnetic in r²SCAN, unlike the real metal; the moments lower that metal by about 8 meV per Sr atom), hcp Zn and F₂ molecules.", "The magnetic order is undecided, since the lowest states are too close to rank with confidence.", "The gap depends on the order: in r²SCAN and on the same k-points, another state, with opposed spins and no net moment, has a gap that is 0.08 eV wider.", "The band gap is indirect, from a point near k = (0.44, 0.27, 0) to the zone-boundary point k = (0.5, 0.5, 0). At their nearest, the two edges' k-points lie 0.29 Å⁻¹ apart. Both edges of the gap belong to the minority spin. The least direct gap within one spin lies at the zone-boundary point k = (0.5, 0.5, 0.5). Here k is in the reciprocal axes of the conventional cell.", "Without a U, the gap in r²SCAN of a compound with moments on an open d shell can be several times too narrow."]}, "run_times": {"relaxation_and_ground_state": ["The learned potential PET-MAD, first guess at the structure, which DFT may not use (12 atoms): 12 s on 4 vCPUs (Intel Xeon).", "r²SCAN single point, 5 runs (12 atoms): from 9 s (128 k-points, light settings) to 25 s (245 k-points, spin-polarised) on 4 vCPUs (AMD EPYC), summing to 86 s.", "r²SCAN single point, 2 runs (24 atoms, 64 k-points, spin-polarised, light settings): 11 to 13 s each on 16 vCPUs (AMD EPYC).", "r²SCAN relaxation (12 atoms, 128 k-points, spin-polarised, 7 steps): 18 s on 16 vCPUs (AMD EPYC).", "r²SCAN single point, 2 runs (24 atoms, spin-polarised): 14 s (64 k-points, light settings) and 28 s (128 k-points) on 16 vCPUs (AMD EPYC).", "r²SCAN single point with band energies, 2 runs (12 atoms, 256 k-points, spin-polarised): 12 s (bands at 19 k-points) and 20 s (bands at 128 k-points) on 16 vCPUs (AMD EPYC).", "Together these used 37 vCPU-minutes."]}}